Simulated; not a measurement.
{"film": "amorphous In–Ga oxide (In:Ga = 1:2)", "defect": "one added H", "method": "Plane-wave PAW DFT in VASP 6.6.1, with the potentials In_d, Ga_d_GW, Zn, O and H, at 450 eV, in a periodic amorphous cell of about 72 metal atoms, made self-consistent at the one k-point (¼, ¼, ¼). Each run begins with a rough one in PBEsol, which in a charged cell gives a BRMIX warning, as it starts from neutral atoms. Every run is a single point at a structure that r²SCAN relaxed in our DFT code, in a cell that a learned potential had quenched. A defect's structure is a minimum from a search about one site. It needn't be the lowest there, nor its charge the stable one. The cell has one defect for about 100 O, and a uniform background cancels any charge. Its O are matched to the perfect film's by the least movement, which also names any vacant site, and a distance from the defect is from the nearest of that site and its H. r²SCAN and LAK are meta-GGAs, and HSE06 is a screened hybrid. A quadrupole coupling, as NMR sees it, is C_Q = eQV_zz/h, where V_zz is the largest principal value in size of the electric field gradient at the nucleus, with the atoms at rest and no spin. η is that tensor's asymmetry, from 0 to 1, and near 1 the sign of C_Q means little. Q is 2.85783 for ²H, −25.58 for ¹⁷O, 772 for ¹¹⁵In, 107 for ⁷¹Ga and 122 for ⁶⁷Zn, in mb (Pyykkö, Mol. Phys. 116, 1328, 2018), the last good to 8%. The cores are frozen, so their polarisation is left out. The atoms described are any H, any hydroxyl's O, the nearest metal to any H on metal and, where electrons are trapped, the nearby metal or pair of metals whose spheres gain most s electrons in r²SCAN. Beside an H, those must also match the metals that hold the electrons in our DFT code. If that leaves no O or no metal, the most changed one is added, which is that within 4 Å whose 1s level the defect moves most, up or down. In, Ga and Zn count as bonded to O within 2.65, 2.35 and 2.5 Å, and to H within 2.45, 2.2 and 2.25, and H to O within 1.3.", "film's_making": "The film is modelled by 8 cubic, periodic and stoichiometric cells of 180 atoms, with no surface and no hydrogen of their own. A learned potential cooled each from a melt, at 10 K/ps from 1,900 to 700 K, at no pressure. r²SCAN relaxed the cells to zero pressure, though a cube keeps a shear stress of about 1 GPa, and aged them: it put a vacancy (neutral, and +2) or a proton at each O, or a hydride beside each metal atom, relaxed, undid that and relaxed again, and kept any form that was over 0.04 eV lower with no O–O or metal–metal bond. A wider search can still find lower ones. A sputtered or ALD film isn't made so, and its structure may differ.", "known_errors": "Against PySCF's r²SCAN with all electrons in 11 small molecules, the gradients at In, Ga and Zn were on average 10 to 12% too small with the usual potentials, and 2 to 4% with semicore ones, which free the next s and p shells. With either they were about 4% too small at O, and 3% too large at H. In four cells of amorphous InGaZnO₄, semicore potentials raised In's by 10%, Ga's by 9% and Zn's by 4%. No value here is corrected for that. In five defects' cells with the usual potentials, a cutoff of 600 eV or four k-points moved an element's in r²SCAN by under 1% on average. No larger cell was tried, and no second code has repeated a film.", "lab_check": "Against seven measured couplings of Zn, Ga and O in crystalline oxides and hydroxides, r²SCAN's median miss was 20%, which misses our bar of 15%, LAK's 20% and HSE06's 18%. r²SCAN's were 20 to 26% too small at three Ga, 43% at the one Zn, and up to 17% too large at three O. With semicore potentials, which we tried afterwards, its median miss was 18%. We found none at In or H, or in a film.", "series": "Quadrupole couplings: added H atoms in amorphous In–Ga oxide (In:Ga = 1:2)", "cell": {"name": "cell 6, site 135", "atoms_with_no_defect": "In24 Ga48 O108", "side_Å": 13.07, "film's_density_g/cm³": 5.82}, "charge": "−1", "hydrogen_is": "H on metal", "atoms_within_4_Å_of_the_defect_or_described_below,_by_their_numbers_in_this_cell,_xyz_in_Å": "H 180: 0.00 0.00 0.00; In 12: 0.11 1.51 0.92; Ga 30: 1.47 -1.56 -0.92; O 105: -0.01 -2.37 -0.13; Ga 31: -1.67 -1.77 -0.53; O 72: 1.70 0.11 -1.83; O 143: -0.68 2.29 -0.92; O 117: 0.43 0.07 2.61; O 100: 2.25 -1.31 0.72; O 98: -2.40 -0.89 0.98; In 5: 0.01 1.31 -2.65; O 126: -1.89 1.43 1.97; O 135: -1.92 -1.02 -2.20; In 3: 0.91 -2.07 2.12; O 153: 2.22 2.49 0.75; In 19: -1.55 -0.45 3.06; Ga 41: -3.33 0.96 0.86; Ga 43: 3.43 0.71 -1.46; O 172: -3.58 0.85 -0.96; O 177: -0.01 3.35 2.18", "about_this_form": ["This form came from a search for H on metal, which usually isn't the lowest at this charge: in r²SCAN a hydroxyl beside a metal–metal bond is often lower."], "nuclei": [{"nucleus": "²H of atom 180", "is": "an H on metal", "neighbours_(and_how_many_O_each_metal_has)": "In at 1.77 Å (5 O); nearest O at 2.38 and 2.50 Å", "C_Q_MHz": {"r²SCAN": 0.056, "LAK": 0.059, "HSE06": 0.057}, "η": {"r²SCAN": 0.04, "LAK": 0.03, "HSE06": 0.05}}, {"nucleus": "¹⁷O of atom 143", "is": "the most changed O within 4 Å", "neighbours_(and_how_many_O_each_metal_has)": "In at 2.10 Å (5 O), In at 2.15 Å (5 O), In at 2.16 Å (6 O)", "from_the_defect_Å": 2.56, "in_the_perfect_film": "In at 2.04 Å (5 O), In at 2.11 Å (5 O), In at 2.30 Å (6 O)", "moved_from_there_Å": 0.44, "in_the_perfect_film_in_r²SCAN": {"C_Q_MHz": 5.79, "η": 0.51}, "C_Q_MHz": {"r²SCAN": 5.31, "LAK": 5.01, "HSE06": 5.52}, "η": {"r²SCAN": 0.43, "LAK": 0.44, "HSE06": 0.42}}, {"nucleus": "¹¹⁵In of atom 12", "is": "the nearest metal to an H on metal", "neighbours": "O at 2.15, 2.24, 2.25, 2.26 and 2.33 Å; H at 1.77 Å; nearest metal Ga at 3.29 Å", "from_the_defect_Å": 1.77, "in_the_perfect_film": "O at 2.04, 2.11, 2.17, 2.23 and 2.25 Å; nearest metal Ga at 3.22 Å", "moved_from_there_Å": 0.18, "in_the_perfect_film_in_r²SCAN": {"C_Q_MHz": -228, "η": 0.58}, "C_Q_MHz": {"r²SCAN": 264, "LAK": 262, "HSE06": 275}, "η": {"r²SCAN": 0.94, "LAK": 0.96, "HSE06": 0.96}}], "other_atoms_within_4_Å": {"columns": "the atom (and its neighbours), its distance from the defect in Å, C_Q in MHz in the perfect film in r²SCAN, the same here in r²SCAN, LAK and HSE06, and η here in r²SCAN", "rows": ["Ga 30 (4 O) 2.33 -16.4 14.5 14.5 15.0 0.71", "O 105 (InGa2) 2.38 4.99 5.20 5.02 5.31 0.39", "Ga 31 (4 O) 2.49 22.0 19.7 19.8 20.4 0.88", "O 72 (InGa2) 2.50 6.24 6.91 6.57 7.14 0.20", "O 117 (In3Ga) 2.65 3.52 -2.49 -2.39 -2.57 0.96", "O 100 (InGa2) 2.70 5.22 5.59 5.19 5.82 0.40", "O 98 (In2Ga2) 2.74 -1.79 2.04 1.95 2.17 0.89", "In 5 (5 O) 2.95 336 307 305 324 0.91", "O 126 (In3Ga) 3.08 1.34 1.26 1.15 1.36 0.57", "O 135 (Ga3) 3.10 4.31 4.33 4.08 4.50 0.59", "In 3 (6 O) 3.10 227 247 244 257 0.56", "O 153 (InGa2) 3.42 6.01 5.90 5.64 6.06 0.36", "In 19 (5 O) 3.45 344 330 326 345 0.86", "Ga 41 (5 O) 3.57 12.6 -14.0 -14.2 -14.6 0.86", "Ga 43 (4 O) 3.79 -14.9 -15.8 -16.0 -16.6 0.17", "O 172 (InGa2) 3.81 -5.41 -5.43 -5.23 -5.59 0.84", "O 177 (In2Ga2) 4.00 -2.95 -2.98 -2.88 -3.02 0.79"]}, "run_times": ["r²SCAN ground state, with core levels and field gradients, in VASP, 2 runs (180 to 181 atoms): 742 to 770 s each on 16 vCPUs (AMD EPYC, Intel Xeon).", "LAK ground state, with core levels and field gradients, in VASP (181 atoms): 1,269 s on 16 vCPUs (Intel Xeon).", "HSE06 ground state, with core levels and field gradients, in VASP (181 atoms): 3,322 s on 16 vCPUs (AMD EPYC)."]}